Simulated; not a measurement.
{"formula": "SrIn4Ge2", "space_group": "Cmmm", "property": "Bader charges", "method": {"name": "r²SCAN, with Bader's analysis of the density", "program": "our DFT code", "known_error": "In our tests on over 100 crystals, our DFT code's and VASP's mean charges of an element differed by 0.01 e in the median, and by about 0.3 e at most, in perchlorates, where our DFT code's match a calculation with all the electrons."}, "notes": ["A Bader charge is not an oxidation state: in a salt it's usually smaller, and in an alloy it also counts how the atoms share the space.", "Our own script averages the atoms' charges, and gives any maximum of the density on a bond between two like atoms of a non-metal or metalloid to those atoms.", "Electrons between the atoms, as in an electride, count as an atom's unless the density has a maximum there."], "structure": {"cell": {"a": 4.484, "b": 17.926, "c": 4.562}, "sites": [["Sr", "2a", 0, 0, 0], ["In", "4i", 0, 0.3215, 0], ["In", "4j", 0, 0.1776, 0.5], ["Ge", "4j", 0, 0.4312, 0.5]], "relaxed_in": "r²SCAN", "starting_structure": "a calculated one from the Alexandria database"}, "values": {"mean_charges_e": {"Sr": 1.42, "In": 0.06, "Ge": -0.83}, "mean_basin_volumes_Å3": {"Sr": 21.0, "In": 26.2, "Ge": 28.8}}, "ground_state": {"method": "r²SCAN", "program": "our DFT code", "energy_above_hull_meV_per_atom": 121, "magnetic_order": "none"}, "run_times": {"this_property": ["Our DFT code, r²SCAN single point with Bader charges (7 atoms, 540 k-points): 31 s on 4 vCPUs (AMD EPYC)."]}}